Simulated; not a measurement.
{"material": "amorphous SiO₂/largely crystalline HfO₂ with an oxide layer of 75% Li and 25% Al", "family": "dipole layers between amorphous silica and largely crystalline hafnia", "design": {"dopant": "Al", "codopant": "Li", "share": 75}, "added_cations_1e14_per_cm2": {"Al": 1.81, "Li": 5.44}, "method": "Learned potentials made this structure. NEP89 quenched the two films, and PET-MAD relaxed them, and then, with every mass set to 25 u, melted the middle of the stack at 5000 K, held it at 3200 K for 4.5 ps, cooled it to 1400 K in 9 ps and then to 100 K, and relaxed it. r²SCAN at 500 eV (PAW, Γ point, dipole correction) then relaxed it for up to 12 steps, towards 0.12 eV/Å. Atoms tagged 0 stayed where the potentials put them, and those tagged 2 moved as one body. The undoped stacks' and crystalline oxides' values were calculated beforehand in the DFT code, with the same PAW files. A threshold shift is the vacuum step of a blank, which is the same stack with a layer of HfO₂, less this stack's.", "check_against_measurements": "This method missed its check: for six elements, differences between mean shifts were 0.32 V off, where 0.25 was allowed and predicting no change gives 0.44. That supports a large change's direction, and not its size. The other quantities are unchecked. Measured with Al alone, in other stacks: +40 mV for each 10¹⁴/cm² (Suarez-Segovia et al., IEEE Electron Device Letters), and +0.12 V for 0.56 nm of its oxide (Zheng et al., IEEE Transactions on Electron Devices, 2022). No measured shift was compared for Li.", "limits": "There is no silicon channel, gate metal or fixed charge, and the layer was put at the interface by hand. The potentials have no explicit long-range electrostatics. PET-MAD's energies favour large dipoles more than r²SCAN's do, so it probably exaggerates differences between layers. The slab's free faces can set its gap. The melt's height is fixed by an assumed volume for each oxide, which the added thickness mostly repeats.", "note": "This is one small glass. Its step scatters from glass to glass by 0.6 to 1.2 V, depending on the layer, so only the mean of many is a prediction. A state's shares are as the DFT code divides it among the atoms, and another division would give other shares.", "zero_of_the_shifts": "The blank only adds HfO₂ to HfO₂, which should shift nothing, yet its vacuum step lies 0.26 ± 0.05 V from that of the stack with no layer, for an unknown cause. So the zero of these shifts is unsure by about that much, and those from the blank were mostly more negative than the measured ones.", "threshold_shift_of_all_cells_V": {"mean": -0.633, "standard_error": 0.081, "cells": 126, "mean_from_the_stack_with_no_layer": -0.372}, "r2SCAN": {"vacuum_step_hafnia_less_silica_eV": -0.666, "slab_gap_eV": 4.168, "highest_filled_state_shares": {"O": 0.96, "Si": 0.0, "Hf": 0.04, "Al": 0.0, "Li": 0.0}, "lowest_empty_state_shares": {"O": 0.39, "Si": 0.0, "Hf": 0.6, "Al": 0.0, "Li": 0.01}, "threshold_shift_V": -0.082, "largest_force_left_eV_per_angstrom": 0.103, "dopants": {"Al": {"effective_coordination_number": 3.95, "oxygen_bond_angstrom": 1.778, "share_of_its_oxygens_on_Si": 0.57, "share_of_its_oxygens_on_Hf": 0.57}, "Li": {"effective_coordination_number": 2.89, "oxygen_bond_angstrom": 1.917, "share_of_its_oxygens_on_Si": 0.76, "share_of_its_oxygens_on_Hf": 0.59}}, "Si_O_Si_bridges": 40, "oxygens_on_one_Si": 16, "O_O_bonds": 0}, "structure_from_the_learned_potentials": {"cell_angstrom": [10.5, 10.5, 28.0], "elements": "O Si Si O Si Si O O O O O O O O Si Si O Si O O Si O Si O O O O O O O O O Si Si Si Si O Si O O O O O O O O O Si Si Si O O Si O Si Si Si O O Si O Si O O O O O O O O Si O O O O Hf O Hf Hf O O Hf O O Hf O O O O O O O O O Hf O O O O Hf Hf O Hf Hf Hf O O Hf O Hf O O Hf Hf Hf O Hf O Hf Hf O Hf O O O O O O O O O O O O Hf O O Hf O O Hf Hf O O Al O O O Li Li O O Li Li O Li Al Li", "tags": "00111101010010011110101010000111100000111001111110000100010111100000100121211221211121122222111212121221122221222221121211111112212111122221121211111111111111", "positions_angstrom": [[3.792, 8.636, 7.824], [7.759, 6.128, 6.091], [9.726, 1.231, 9.653], [5.272, 8.879, 12.579], [10.465, 8.825, 9.086], [2.092, 9.554, 11.269], [2.529, 9.743, 5.895], [4.138, 4.864, 9.955], [0.84, 8.974, 7.698], [9.611, 7.474, 8.983], [9.82, 1.981, 8.226], [0.315, 0.647, 6.206], [0.824, 8.954, 10.445], [5.934, 2.507, 5.8], [5.158, 8.145, 8.565], [6.197, 1.217, 13.976], [7.987, 3.993, 12.06], [3.19, 1.121, 9.254], [6.709, 1.599, 12.454], [5.305, 6.587, 8.183], [1.948, 8.608, 15.583], [7.894, 6.068, 7.702], [4.227, 5.11, 13.021], [7.062, 10.428, 5.755], [5.836, 2.768, 10.161], [6.581, 5.103, 5.643], [7.075, 1.338, 7.952], [5.059, 8.904, 5.517], [7.426, 7.683, 5.682], [5.036, 8.151, 10.139], [2.836, 8.157, 11.702], [6.414, 0.102, 10.094], [9.338, 4.888, 11.676], [0.003, 4.905, 6.23], [1.467, 10.311, 6.979], [2.9, 5.617, 6.024], [6.392, 8.9, 7.822], [5.436, 4.038, 6.108], [4.433, 3.706, 12.211], [4.514, 6.365, 12.076], [8.462, 1.854, 10.481], [0.161, 3.307, 6.076], [8.515, 2.015, 5.904], [0.145, 3.958, 11.597], [1.851, 10.367, 12.646], [0.971, 7.509, 14.858], [3.128, 2.461, 10.209], [8.051, 2.38, 11.971], [6.065, 1.392, 9.266], [7.073, 1.446, 6.334], [10.377, 5.223, 7.828], [4.625, 1.343, 8.532], [3.629, 8.592, 6.188], [8.915, 5.299, 10.136], [6.535, 8.962, 6.183], [9.963, 1.967, 6.606], [4.356, 5.309, 8.447], [3.231, 9.072, 14.694], [9.2, 5.596, 5.508], [4.404, 3.403, 10.623], [3.077, 10.363, 10.269], [4.472, 7.921, 11.654], [9.437, 10.136, 9.219], [1.372, 5.433, 5.556], [4.016, 4.548, 5.437], [2.956, 5.472, 7.649], [5.168, 4.098, 7.723], [2.117, 0.875, 8.053], [2.401, 8.12, 17.119], [3.246, 7.139, 5.616], [9.157, 5.873, 8.681], [6.746, 10.223, 14.185], [4.282, 7.464, 22.563], [8.249, 4.69, 14.916], [0.784, 10.278, 22.518], [5.961, 8.126, 18.31], [4.251, 9.122, 18.915], [0.784, 3.658, 21.028], [4.284, 8.91, 21.041], [0.559, 6.38, 18.871], [6.036, 5.073, 20.547], [2.59, 3.18, 17.767], [9.532, 8.924, 16.74], [5.869, 4.232, 16.569], [4.283, 3.657, 21.031], [7.772, 4.15, 18.882], [1.6, 2.306, 13.456], [6.036, 10.323, 20.557], [0.783, 5.024, 22.503], [7.782, 10.277, 22.518], [7.786, 5.025, 22.504], [2.534, 5.072, 20.548], [0.246, 4.34, 14.824], [1.424, 10.188, 15.811], [2.49, 9.902, 18.44], [7.781, 2.22, 22.559], [7.84, 8.406, 18.961], [7.781, 7.464, 22.562], [6.694, 6.498, 17.363], [6.033, 6.32, 22.133], [6.719, 5.713, 15.466], [4.282, 2.218, 22.562], [0.784, 8.912, 21.044], [8.863, 2.647, 15.158], [7.917, 9.354, 15.593], [2.534, 2.543, 20.746], [9.534, 7.797, 20.752], [7.784, 8.911, 21.042], [9.532, 10.324, 20.562], [5.885, 4.854, 18.407], [6.033, 7.797, 20.751], [2.533, 10.324, 20.559], [9.533, 6.318, 22.134], [9.532, 1.076, 22.143], [2.533, 6.319, 22.133], [0.72, 9.095, 18.933], [9.684, 4.542, 18.26], [0.784, 2.22, 22.558], [9.69, 7.813, 18.317], [6.033, 1.072, 22.14], [8.91, 0.683, 15.535], [9.798, 6.14, 14.798], [9.493, 3.089, 16.939], [2.588, 1.191, 17.863], [2.484, 5.125, 17.155], [4.58, 6.519, 18.683], [6.279, 9.155, 16.669], [9.533, 2.545, 20.748], [4.288, 10.276, 22.515], [2.756, 2.819, 15.69], [4.285, 5.023, 22.504], [2.715, 5.103, 13.625], [0.901, 3.575, 18.85], [6.825, 2.35, 14.924], [2.523, 6.431, 18.511], [9.534, 5.072, 20.546], [6.032, 2.544, 20.747], [7.782, 3.659, 21.029], [2.534, 7.798, 20.751], [4.247, 3.652, 18.839], [2.609, 0.656, 14.323], [2.533, 1.074, 22.141], [9.472, 6.129, 16.984], [0.784, 7.464, 22.562], [0.429, 2.327, 12.127], [7.992, 7.387, 14.901], [9.596, 6.069, 12.761], [4.561, 1.15, 14.131], [4.976, 3.236, 15.317], [6.353, 10.107, 11.808], [5.276, 5.197, 14.228], [0.466, 1.329, 10.667], [7.592, 9.82, 8.985], [10.287, 0.156, 16.624], [9.317, 2.026, 13.006], [5.046, 9.231, 14.316], [1.86, 3.785, 14.474], [1.959, 6.937, 13.146]]}, "structure_after_r2SCAN": {"cell_angstrom": [10.5, 10.5, 28.0], "elements": "O Si Si O Si Si O O O O O O O O Si Si O Si O O Si O Si O O O O O O O O O Si Si Si Si O Si O O O O O O O O O Si Si Si O O Si O Si Si Si O O Si O Si O O O O O O O O Si O O O O Hf O Hf Hf O O Hf O O Hf O O O O O O O O O Hf O O O O Hf Hf O Hf Hf Hf O O Hf O Hf O O Hf Hf Hf O Hf O Hf Hf O Hf O O O O O O O O O O O O Hf O O Hf O O Hf Hf O O Al O O O Li Li O O Li Li O Li Al Li", "tags": "00111101010010011110101010000111100000111001111110000100010111100000100121211221211121122222111212121221122221222221121211111112212111122221121211111111111111", "positions_angstrom": [[3.792, 8.636, 7.824], [7.759, 6.128, 6.091], [9.766, 1.21, 9.641], [5.358, 8.794, 12.588], [10.481, 8.808, 9.089], [2.14, 9.501, 11.253], [2.529, 9.743, 5.895], [4.122, 4.834, 9.943], [0.84, 8.974, 7.698], [9.605, 7.473, 8.981], [9.82, 1.981, 8.226], [0.315, 0.647, 6.206], [0.857, 8.906, 10.44], [5.934, 2.507, 5.8], [5.158, 8.145, 8.565], [6.337, 1.137, 13.959], [8.082, 3.955, 12.063], [3.196, 1.1, 9.255], [6.8, 1.576, 12.442], [5.305, 6.587, 8.183], [2.087, 8.538, 15.542], [7.894, 6.068, 7.702], [4.303, 5.063, 13.008], [7.062, 10.428, 5.755], [5.858, 2.766, 10.139], [6.581, 5.103, 5.643], [7.075, 1.338, 7.952], [5.059, 8.904, 5.517], [7.426, 7.683, 5.682], [5.081, 8.139, 10.138], [2.898, 8.106, 11.67], [6.415, 0.093, 10.092], [9.427, 4.843, 11.65], [0.003, 4.905, 6.23], [1.467, 10.311, 6.979], [2.9, 5.617, 6.024], [6.392, 8.9, 7.822], [5.436, 4.038, 6.108], [4.486, 3.661, 12.2], [4.574, 6.307, 12.042], [8.51, 1.823, 10.472], [0.161, 3.307, 6.076], [8.515, 2.015, 5.904], [0.217, 3.894, 11.532], [1.921, 10.31, 12.631], [1.105, 7.438, 14.817], [3.148, 2.419, 10.237], [8.147, 2.345, 11.97], [6.069, 1.383, 9.265], [7.073, 1.446, 6.334], [10.377, 5.223, 7.828], [4.625, 1.343, 8.532], [3.629, 8.592, 6.188], [8.951, 5.288, 10.136], [6.535, 8.962, 6.183], [9.963, 1.967, 6.606], [4.356, 5.309, 8.447], [3.363, 9.007, 14.652], [9.2, 5.596, 5.508], [4.424, 3.38, 10.612], [3.105, 10.312, 10.233], [4.533, 7.87, 11.651], [9.46, 10.119, 9.217], [1.372, 5.433, 5.556], [4.016, 4.548, 5.437], [2.956, 5.472, 7.649], [5.168, 4.098, 7.723], [2.117, 0.875, 8.053], [2.558, 8.033, 17.062], [3.246, 7.139, 5.616], [9.157, 5.873, 8.681], [6.921, 10.144, 14.097], [4.454, 7.396, 22.493], [8.367, 4.613, 14.893], [0.957, 10.21, 22.448], [6.132, 8.061, 18.244], [4.423, 9.05, 18.84], [0.956, 3.591, 20.958], [4.457, 8.842, 20.971], [0.729, 6.302, 18.795], [6.208, 5.006, 20.476], [2.756, 3.096, 17.723], [9.691, 8.829, 16.669], [6.019, 4.163, 16.507], [4.455, 3.59, 20.96], [7.937, 4.084, 18.82], [1.73, 2.248, 13.388], [6.208, 10.256, 20.486], [0.955, 4.956, 22.433], [7.954, 10.21, 22.447], [7.958, 4.957, 22.433], [2.706, 5.004, 20.477], [0.347, 4.228, 14.783], [1.56, 10.119, 15.779], [2.668, 9.826, 18.375], [7.953, 2.152, 22.489], [8.01, 8.348, 18.888], [7.953, 7.397, 22.492], [6.854, 6.428, 17.301], [6.205, 6.252, 22.063], [6.838, 5.651, 15.405], [4.454, 2.15, 22.491], [0.956, 8.844, 20.973], [9.016, 2.58, 15.141], [8.083, 9.277, 15.513], [2.706, 2.476, 20.676], [9.706, 7.729, 20.681], [7.956, 8.843, 20.972], [9.704, 10.256, 20.491], [6.053, 4.787, 18.342], [6.205, 7.729, 20.68], [2.705, 10.257, 20.489], [9.705, 6.251, 22.063], [9.704, 1.009, 22.072], [2.705, 6.252, 22.063], [0.886, 9.028, 18.86], [9.847, 4.469, 18.214], [0.956, 2.152, 22.488], [9.862, 7.748, 18.261], [6.205, 1.005, 22.07], [9.086, 0.605, 15.466], [9.929, 6.06, 14.773], [9.651, 2.995, 16.918], [2.83, 1.11, 17.803], [2.657, 5.035, 17.096], [4.744, 6.449, 18.616], [6.446, 9.08, 16.588], [9.705, 2.477, 20.678], [4.46, 10.208, 22.445], [2.866, 2.706, 15.628], [4.457, 4.956, 22.433], [2.796, 5.058, 13.62], [1.077, 3.497, 18.79], [6.973, 2.247, 14.927], [2.694, 6.341, 18.459], [9.706, 5.004, 20.476], [6.204, 2.477, 20.677], [7.954, 3.591, 20.959], [2.706, 7.73, 20.681], [4.412, 3.584, 18.78], [2.732, 0.605, 14.3], [2.706, 1.007, 22.071], [9.615, 6.046, 16.94], [0.956, 7.396, 22.492], [0.534, 2.278, 12.084], [8.156, 7.306, 14.844], [9.732, 6.011, 12.732], [4.706, 1.052, 14.129], [5.132, 3.135, 15.285], [6.43, 10.048, 11.81], [5.375, 5.142, 14.19], [0.528, 1.28, 10.624], [7.606, 9.803, 9.001], [10.419, 0.067, 16.6], [9.429, 1.973, 12.968], [5.193, 9.162, 14.336], [1.97, 3.704, 14.436], [2.038, 6.866, 13.108]]}, "run_times": ["melt and quench of 2 cells with the learned potential PET-MAD, 64 runs (158 atoms): 1,994 to 8,509 s each on 4 vCPUs (AMD EPYC, Intel Xeon).", "r²SCAN relaxation, 126 runs (158 atoms): 89 to 1,089 s each on 16 vCPUs (AMD EPYC, Intel Xeon).", "HSE06 single point, 4 runs (158 atoms): 384 to 628 s each on 16 vCPUs (AMD EPYC, Intel Xeon)."]}